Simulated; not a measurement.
{"formula": "Rb3NpGe2O8", "space_group": "C2/m", "property": "magnetic ground state among collinear orders", "method": {"name": "r²SCAN+U (U = 1 eV on Np)", "program": "dft", "known_error": "Our tests don't give its error for the magnetic order of a compound of Np or Pu, and it can choose the wrong order, or give one to a crystal that really has none."}, "notes": ["The moments are spins alone, and a site's is that within a sphere whose radius is about 0.4 of its atom's shortest bond.", "A label such as O1 counts that element's sites, in the structure's order.", "The values with spin–orbit coupling rest on a further run, with no atom moved and the spins started along c. All the others leave it out. A small change in an actinide's spin doesn't show that the coupling matters little.", "The moments on neptunium are the spins alone, without the orbital moment, which opposes the spin and is usually as large or larger. The real moments on neptunium, and their order, may be quite different, or they may vanish.", "With spin–orbit coupling a gap in r²SCAN+U is usually too narrow, so it needn't be nearer the real one than the gap without."], "caution": "Some of these results are doubtful; see the notes after them.", "values": {"magnetic_order": "ferromagnetic", "kind_of_order_is_decided_in_this_method": false, "net_moment_μB_per_formula_unit": 2.0, "magnetisation_T": 0.096, "site_moments_μB": {"Np": 1.82, "O1": -0.05}, "with_spin_orbit": {"sizes_of_spin_moments_μB": {"Np": 1.69}, "net_spin_moment_μB_per_formula_unit": 1.88}, "without_it_on_the_same_k_points": {"sizes_of_spin_moments_μB": {"Np": 1.82}, "net_spin_moment_μB_per_formula_unit": 2.0}, "list_of_orders": [{"order": "parallel spins", "energy_meV_per_magnetic_atom": 0}, {"order": "spins opposed in none of the Np–Np pairs at 5.69 Å, none at 5.87 Å and all at 8.50 Å", "energy_meV_per_magnetic_atom": 0.0}, {"order": "spins opposed in half of the Np–Np pairs at 5.69 Å, none at 5.87 Å and all at 8.50 Å", "energy_meV_per_magnetic_atom": 1.8}, {"order": "spins opposed in half of the Np–Np pairs at 5.69 Å, all at 5.87 Å and all at 8.50 Å", "energy_meV_per_magnetic_atom": 1.8}, {"order": "spins opposed in all of the Np–Np pairs at 5.69 Å, none at 5.87 Å and all at 8.50 Å", "energy_meV_per_magnetic_atom": 3.5}]}, "structure": {"cell": {"a": 9.747, "b": 5.866, "c": 8.5, "beta": 90.58}, "sites": [["Rb", "2a", 0, 0, 0], ["Rb", "4i", 0.3092, 0, 0.2128], ["Np", "2c", 0, 0, 0.5], ["Ge", "4i", 0.344, 0, 0.7079], ["O", "4i", 0.2066, 0, 0.566], ["O", "4i", 0.2791, 0, 0.8928], ["O", "8j", 0.0512, 0.2573, 0.3248]], "relaxed_in": "r²SCAN+U (U = 1 eV on Np)", "starting_structure": "a calculated one from the Alexandria database"}, "ground_state": {"method": "r²SCAN+U", "program": "dft", "energy_above_hull_meV_per_atom": 39}, "notes_on_the_results": {"notes": ["By their coarse meshes of k-points, the list's energies can be several meV off.", "The crystal's relaxation moved far from the starting structure.", "The crystal's relaxation began in space group P-3m1 with 14 atoms in the primitive cell, and didn't keep that symmetry.", "The magnetic order is undecided, since the lowest states are too close to rank with confidence. One of them has opposed spins and no net moment, and the values are for another.", "This is the lowest state found from eight collinear starts. The list's distances and energies, per Np, are from rougher runs with fewer k-points, on the structure relaxed from parallel spins. With the full k-points, and relaxed only where that promised a gain, the best other state lies within 0.1 meV per Np of it. In the rougher runs, an opposed order at +1.9 meV per Np has a gap in r²SCAN+U that is 0.16 eV wider than parallel spins'. The list leaves out further states, from +1.9 up.", "The electrons with a U may settle in several states, and this is the lowest that a search found in this cell. The orbitals with a U have less symmetry than the starting structure, and the atoms were free to follow. An order of f orbitals can distort a crystal far more here than it really does."]}}